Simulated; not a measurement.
{"material": "amorphous SiO₂/largely crystalline HfO₂ with an oxide layer of 75% Ba and 25% W", "family": "dipole layers between amorphous silica and largely crystalline hafnia", "design": {"dopant": "W", "codopant": "Ba", "share": 75}, "added_cations_1e14_per_cm2": {"Ba": 5.44, "W": 1.81}, "method": "Learned potentials made this structure. NEP89 quenched the two films, and PET-MAD relaxed them, and then, with every mass set to 25 u, melted the middle of the stack at 5000 K, held it at 3200 K for 4.5 ps, cooled it to 1400 K in 9 ps and then to 100 K, and relaxed it. r²SCAN at 500 eV (PAW, Γ point, dipole correction) then relaxed it for up to 12 steps, towards 0.12 eV/Å. Atoms tagged 0 stayed where the potentials put them, and those tagged 2 moved as one body. The undoped stacks' and crystalline oxides' values were calculated beforehand in the DFT code, with the same PAW files. A threshold shift is the vacuum step of a blank, which is the same stack with a layer of HfO₂, less this stack's.", "check_against_measurements": "This method missed its check: for six elements, differences between mean shifts were 0.32 V off, where 0.25 was allowed and predicting no change gives 0.44. That supports a large change's direction, and not its size. The other quantities are unchecked. No measured shift was compared for Ba. No measured shift was compared for W.", "limits": "There is no silicon channel, gate metal or fixed charge, and the layer was put at the interface by hand. The potentials have no explicit long-range electrostatics. PET-MAD's energies favour large dipoles more than r²SCAN's do, so it probably exaggerates differences between layers. The slab's free faces can set its gap. The melt's height is fixed by an assumed volume for each oxide, which the added thickness mostly repeats.", "note": "This is one small glass. Its step scatters from glass to glass by 0.6 to 1.2 V, depending on the layer, so only the mean of many is a prediction. A state's shares are as the DFT code divides it among the atoms, and another division would give other shares.", "zero_of_the_shifts": "The blank only adds HfO₂ to HfO₂, which should shift nothing, yet its vacuum step lies 0.26 ± 0.05 V from that of the stack with no layer, for an unknown cause. So the zero of these shifts is unsure by about that much, and those from the blank were mostly more negative than the measured ones.", "threshold_shift_of_all_cells_V": {"mean": -1.109, "standard_error": 0.077, "cells": 126, "mean_from_the_stack_with_no_layer": -0.844}, "r2SCAN": {"vacuum_step_hafnia_less_silica_eV": -0.374, "slab_gap_eV": 3.168, "highest_filled_state_shares": {"O": 0.95, "Si": 0.01, "Hf": 0.01, "Ba": 0.03, "W": 0.0}, "lowest_empty_state_shares": {"O": 0.41, "Si": 0.01, "Hf": 0.03, "Ba": 0.03, "W": 0.53}, "threshold_shift_V": -0.577, "largest_force_left_eV_per_angstrom": 0.084, "dopants": {"Ba": {"effective_coordination_number": 5.28, "oxygen_bond_angstrom": 2.691, "share_of_its_oxygens_on_Si": 0.41, "share_of_its_oxygens_on_Hf": 0.52}, "W": {"effective_coordination_number": 4.61, "oxygen_bond_angstrom": 1.843, "share_of_its_oxygens_on_Si": 0.3, "share_of_its_oxygens_on_Hf": 0.4}}, "Si_O_Si_bridges": 43, "oxygens_on_one_Si": 10, "O_O_bonds": 0}, "structure_from_the_learned_potentials": {"cell_angstrom": [10.5, 10.5, 30.0], "elements": "O O O O Si O O Si O O O Si O O Si O O Si O O O O O O O O O O Si O Si O Si O O Si O Si O O O O Si O Si O O Si O O Si Si Si O O Si O O O O O Si Si O Si Si O Si Si Si O O O O O O O O O O Hf Hf Hf Hf Hf O Hf O O Hf Hf O O O O O O O O Hf O O O Hf Hf O Hf O O Hf Hf O Hf O O Hf O O O O O O Hf O O Hf Hf Hf O O Hf Hf Hf O Hf O O O O O O O O O O Ba O W O Ba O Ba O O O Ba Ba O Ba O O O W O", "tags": "01000010101100001000110010110110011101110110101010101000111111100011011021212121222121112212122222112212122111122221211112211211211122221111122111111111111111111111", "positions_angstrom": [[1.927, 1.31, 7.689], [0.505, 8.739, 19.349], [3.949, 4.829, 5.918], [0.362, 1.265, 5.568], [1.901, 1.433, 6.056], [4.692, 8.739, 5.434], [6.971, 6.997, 12.313], [2.369, 4.428, 6.048], [2.785, 0.344, 13.934], [0.579, 6.617, 7.492], [10.044, 5.843, 12.106], [5.972, 5.768, 11.767], [9.398, 4.539, 7.269], [5.057, 4.369, 8.119], [8.849, 8.543, 6.114], [2.846, 0.21, 5.542], [8.19, 9.431, 12.468], [0.757, 1.27, 8.806], [10.086, 7.746, 5.393], [2.122, 8.178, 5.913], [8.885, 1.01, 10.857], [6.979, 8.451, 14.652], [7.41, 8.107, 5.481], [7.438, 3.297, 8.494], [5.44, 2.668, 10.179], [5.612, 6.641, 6.728], [4.962, 8.112, 9.776], [2.447, 7.957, 10.351], [5.364, 5.053, 6.688], [8.997, 3.782, 10.948], [5.857, 3.753, 16.057], [6.166, 9.104, 7.552], [8.04, 3.655, 7.017], [3.826, 1.042, 11.548], [0.26, 5.087, 9.605], [8.957, 8.044, 9.33], [9.86, 1.13, 8.001], [9.844, 2.345, 11.152], [4.94, 5.046, 15.692], [0.526, 2.316, 10.006], [2.357, 2.89, 5.495], [7.906, 9.181, 9.906], [7.792, 8.036, 13.269], [6.804, 4.389, 6.207], [3.1, 10.35, 12.465], [1.598, 4.3, 7.504], [4.03, 9.017, 12.166], [5.981, 8.136, 6.244], [6.441, 0.526, 11.432], [1.528, 5.65, 5.293], [5.165, 1.127, 10.601], [9.491, 1.085, 6.414], [6.099, 3.875, 9.29], [8.904, 10.156, 5.962], [3.611, 9.394, 7.74], [0.962, 7.053, 5.975], [5.918, 4.562, 12.782], [10.359, 8.367, 10.131], [8.668, 6.506, 9.87], [1.237, 10.343, 9.427], [6.358, 5.147, 10.284], [7.858, 10.28, 11.106], [3.941, 7.86, 11.018], [8.875, 8.168, 7.688], [4.966, 9.235, 8.631], [0.256, 5.11, 8.007], [4.445, 6.446, 11.641], [9.558, 5.337, 10.665], [3.306, 9.262, 6.14], [1.273, 9.095, 10.404], [5.059, 0.207, 9.304], [8.444, 2.309, 6.194], [2.51, 6.571, 24.645], [4.248, 0.286, 18.879], [2.506, 1.322, 24.647], [5.502, 3.268, 17.593], [6.008, 9.011, 24.703], [2.564, 0.375, 21.021], [4.255, 1.362, 22.693], [2.096, 3.603, 17.225], [9.509, 5.2, 23.173], [4.258, 2.615, 24.277], [0.759, 7.864, 24.275], [2.375, 4.355, 18.957], [7.757, 7.864, 24.275], [8.285, 0.249, 15.076], [0.589, 6.867, 20.606], [6.19, 2.635, 20.53], [7.757, 1.364, 22.692], [0.758, 2.614, 24.276], [5.95, 9.516, 18.866], [2.509, 9.012, 24.707], [9.62, 5.37, 21.055], [0.76, 4.085, 22.887], [0.754, 1.363, 22.691], [2.508, 3.763, 24.705], [9.507, 6.568, 24.645], [7.755, 6.614, 22.69], [3.822, 3.085, 19.739], [2.462, 9.496, 19.26], [6.006, 6.571, 24.645], [9.508, 3.76, 24.698], [2.461, 5.521, 21.017], [2.51, 10.45, 23.178], [0.594, 1.54, 20.379], [6.008, 1.322, 24.647], [6.008, 5.2, 23.174], [9.422, 7.914, 21.209], [7.116, 8.186, 19.951], [9.005, 9.051, 19.646], [5.669, 4.194, 19.338], [7.758, 9.337, 22.887], [6.008, 10.451, 23.177], [9.509, 9.008, 24.698], [6.009, 3.762, 24.702], [7.794, 1.414, 20.571], [4.256, 6.612, 22.688], [1.344, 0.675, 18.788], [6.356, 0.145, 16.898], [1.134, 3.339, 20.064], [5.894, 5.65, 21.013], [4.258, 4.085, 22.888], [4.258, 7.862, 24.275], [6.49, 8.273, 17.292], [2.381, 8.045, 20.763], [7.758, 2.615, 24.276], [4.358, 1.4, 20.605], [7.926, 6.358, 20.481], [4.258, 9.335, 22.888], [9.289, 7.031, 18.833], [0.346, 7.618, 17.534], [4.01, 6.786, 20.606], [9.51, 10.45, 23.175], [0.762, 9.336, 22.889], [2.508, 5.2, 23.175], [7.758, 4.087, 22.886], [5.942, 0.086, 20.98], [9.264, 2.358, 19.74], [7.462, 3.898, 15.939], [9.495, 0.123, 21.028], [10.303, 2.164, 12.658], [9.508, 1.318, 24.648], [0.757, 6.611, 22.69], [4.169, 5.588, 18.925], [9.121, 9.088, 17.092], [7.658, 2.825, 13.684], [2.089, 8.65, 17.363], [7.551, 9.512, 16.17], [1.588, 9.827, 11.864], [3.499, 1.521, 16.671], [4.349, 8.288, 19.231], [9.409, 4.094, 17.649], [9.24, 7.549, 13.809], [1.211, 6.129, 18.647], [7.734, 0.083, 19.07], [0.105, 0.001, 13.944], [3.618, 3.994, 13.668], [7.461, 4.988, 19.055], [4.262, 7.132, 16.648], [9.893, 4.413, 14.467], [0.093, 6.658, 15.8], [5.291, 2.584, 15.04], [10.457, 5.992, 14.018], [1.695, 5.926, 13.773]]}, "structure_after_r2SCAN": {"cell_angstrom": [10.5, 10.5, 30.0], "elements": "O O O O Si O O Si O O O Si O O Si O O Si O O O O O O O O O O Si O Si O Si O O Si O Si O O O O Si O Si O O Si O O Si Si Si O O Si O O O O O Si Si O Si Si O Si Si Si O O O O O O O O O O Hf Hf Hf Hf Hf O Hf O O Hf Hf O O O O O O O O Hf O O O Hf Hf O Hf O O Hf Hf O Hf O O Hf O O O O O O Hf O O Hf Hf Hf O O Hf Hf Hf O Hf O O O O O O O O O O Ba O W O Ba O Ba O O O Ba Ba O Ba O O O W O", "tags": "01000010101100001000110010110110011101110110101010101000111111100011011021212121222121112212122222112212122111122221211112211211211122221111122111111111111111111111", "positions_angstrom": [[1.927, 1.31, 7.689], [-0.125, 8.732, 19.11], [3.949, 4.829, 5.918], [0.362, 1.265, 5.568], [1.901, 1.433, 6.056], [4.692, 8.739, 5.434], [6.87, 7.095, 12.124], [2.369, 4.428, 6.048], [2.668, 0.303, 13.902], [0.579, 6.617, 7.492], [9.97, 5.891, 12.013], [5.924, 5.807, 11.681], [9.398, 4.539, 7.269], [5.057, 4.369, 8.119], [8.849, 8.543, 6.114], [2.846, 0.21, 5.542], [8.192, 9.485, 12.375], [0.757, 1.27, 8.806], [10.086, 7.746, 5.393], [2.122, 8.178, 5.913], [8.782, 1.032, 10.65], [6.692, 8.557, 14.38], [7.41, 8.107, 5.481], [7.438, 3.297, 8.494], [5.403, 2.67, 10.172], [5.612, 6.641, 6.728], [4.914, 8.127, 9.778], [2.372, 7.947, 10.32], [5.364, 5.053, 6.688], [8.966, 3.762, 10.89], [5.458, 3.908, 15.718], [6.166, 9.104, 7.552], [8.04, 3.655, 7.017], [3.761, 1.001, 11.505], [0.259, 5.074, 9.599], [8.899, 8.029, 9.319], [9.86, 1.13, 8.001], [9.762, 2.299, 11.095], [4.57, 5.203, 15.302], [0.522, 2.301, 10.017], [2.357, 2.89, 5.495], [7.82, 9.155, 9.858], [7.658, 8.106, 13.131], [6.804, 4.389, 6.207], [2.999, 10.332, 12.435], [1.598, 4.3, 7.504], [3.926, 8.985, 12.163], [5.981, 8.136, 6.244], [6.387, 0.515, 11.404], [1.528, 5.65, 5.293], [5.113, 1.121, 10.584], [9.491, 1.085, 6.414], [6.091, 3.864, 9.281], [8.904, 10.156, 5.962], [3.611, 9.394, 7.74], [0.962, 7.053, 5.975], [5.887, 4.614, 12.691], [10.278, 8.369, 10.137], [8.63, 6.468, 9.772], [1.203, 10.318, 9.39], [6.334, 5.172, 10.215], [7.808, 10.3, 11.017], [3.86, 7.856, 10.99], [8.875, 8.168, 7.688], [4.966, 9.235, 8.631], [0.256, 5.11, 8.007], [4.353, 6.421, 11.565], [9.506, 5.314, 10.605], [3.306, 9.262, 6.14], [1.197, 9.086, 10.392], [5.05, 0.221, 9.268], [8.444, 2.309, 6.194], [1.844, 6.564, 24.343], [3.608, 0.299, 18.565], [1.84, 1.315, 24.346], [4.996, 3.433, 17.231], [5.342, 9.004, 24.402], [1.902, 0.393, 20.7], [3.589, 1.354, 22.392], [1.571, 3.69, 16.878], [8.843, 5.193, 22.872], [3.592, 2.608, 23.976], [0.093, 7.856, 23.974], [1.769, 4.37, 18.642], [7.091, 7.857, 23.974], [8.016, 0.304, 14.982], [-0.064, 6.871, 20.334], [5.532, 2.63, 20.21], [7.091, 1.357, 22.391], [0.092, 2.606, 23.975], [5.298, 9.512, 18.575], [1.843, 9.005, 24.406], [8.968, 5.364, 20.767], [0.094, 4.078, 22.586], [0.088, 1.356, 22.39], [1.843, 3.756, 24.404], [8.841, 6.561, 24.344], [7.089, 6.607, 22.389], [3.21, 3.066, 19.346], [1.803, 9.517, 18.974], [5.34, 6.564, 24.344], [8.842, 3.752, 24.397], [1.826, 5.507, 20.719], [1.845, 10.443, 22.877], [-0.065, 1.552, 20.088], [5.342, 1.315, 24.346], [5.342, 5.193, 22.873], [8.755, 7.922, 20.933], [6.473, 8.188, 19.619], [8.363, 9.07, 19.365], [5.052, 4.228, 19.047], [7.092, 9.33, 22.586], [5.342, 10.444, 22.876], [8.843, 9.001, 24.397], [5.343, 3.755, 24.401], [7.133, 1.414, 20.276], [3.59, 6.605, 22.387], [0.623, 0.657, 18.496], [5.806, 0.272, 16.499], [0.474, 3.333, 19.672], [5.232, 5.651, 20.711], [3.592, 4.078, 22.586], [3.592, 7.855, 23.974], [5.859, 8.379, 16.952], [1.748, 8.056, 20.483], [7.093, 2.608, 23.974], [3.711, 1.409, 20.295], [7.281, 6.375, 20.209], [3.592, 9.328, 22.587], [8.693, 6.989, 18.618], [-0.291, 7.626, 17.321], [3.349, 6.788, 20.311], [8.844, 10.443, 22.874], [0.096, 9.329, 22.587], [1.843, 5.193, 22.874], [7.092, 4.08, 22.585], [5.274, 0.081, 20.673], [8.599, 2.378, 19.49], [7.065, 4.009, 15.677], [8.83, 0.128, 20.727], [10.144, 2.001, 12.598], [8.842, 1.311, 24.347], [0.091, 6.604, 22.389], [3.54, 5.61, 18.619], [8.528, 9.063, 16.973], [7.422, 2.719, 13.59], [1.411, 8.684, 17.047], [7.044, 9.614, 15.943], [1.495, 9.82, 11.841], [3.143, 1.686, 16.371], [3.696, 8.291, 18.921], [8.888, 4.186, 17.508], [9.053, 7.546, 13.707], [0.616, 6.147, 18.399], [7.071, 0.096, 18.758], [-0.028, -0.072, 14.025], [3.406, 4.169, 13.268], [6.84, 5.002, 18.788], [3.58, 7.13, 16.344], [9.669, 4.296, 14.199], [-0.509, 6.438, 15.741], [4.922, 2.723, 14.705], [10.193, 5.928, 13.958], [1.454, 6.018, 13.899]]}, "run_times": ["melt and quench of 2 cells with the learned potential PET-MAD, 64 runs (164 atoms): 1,806 to 5,911 s each on 4 vCPUs (AMD EPYC, Intel Xeon).", "r²SCAN relaxation, 127 runs (164 atoms): 127 to 850 s each on 16 vCPUs (AMD EPYC, Intel Xeon).", "HSE06 single point, 4 runs (164 atoms): 457 to 719 s each on 16 vCPUs (AMD EPYC)."]}